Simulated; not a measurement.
{"formula": "Zr5FeBi2", "space_group": "Pbam", "property": "magnetic ground state among collinear orders", "method": {"name": "r²SCAN", "program": "dft", "known_error": "On metals of V to Ni other than oxides and halides in our tests, it told rightly whether a magnet has a net moment or is an antiferromagnet in 82 of 96, made strong magnets' net moments 14% too large on average, and gave moments to 13 of 22 that have no magnetic order. Its competing phases and elements may have used any of our builds. Put on one zero, their energies agreed within 0.13 meV per atom in nine of ten, but about one magnetic run in fifty ended in another state."}, "notes": ["The moments are spins alone, and a site's is that within a sphere whose radius is about 0.4 of its atom's shortest bond.", "A label such as Zr1 counts that element's sites, in the structure's order.", "The values with spin–orbit coupling rest on a further run, with no atom moved and the spins started along c. All the others leave it out.", "Moments that are too large can reverse the polarisation's sign, as they do in iron.", "r²SCAN puts the magnetic metals Cr, Fe and Co too low in energy beside many of their compounds, so one that has been made can seem unstable, most of all where that element is among its competing phases.", "In our tests r²SCAN made most magnetic metals' net moments too large, a few by over half. A weak moment can be several times too large, and even a large one may not be real."], "caution": "Some of these results are doubtful; see the notes after them.", "values": {"magnetic_order": "ferrimagnetic", "kind_of_order_is_decided_in_this_method": true, "net_moment_μB_per_formula_unit": 0.24, "magnetisation_T": 0.016, "site_moments_μB": {"Zr1": 0.36, "Zr3": 0.14, "Fe": -0.83}, "spin_polarisation_at_fermi_level_percent": -14, "with_spin_orbit": {"sizes_of_spin_moments_μB": {"Zr": {"from": 0.0, "to": 0.38}, "Fe": 0.81}, "net_spin_moment_μB_per_formula_unit": 0.3}, "without_it_on_the_same_k_points": {"sizes_of_spin_moments_μB": {"Zr": {"from": 0.01, "to": 0.38}, "Fe": 0.81}, "net_spin_moment_μB_per_formula_unit": 0.3}, "list_of_orders": [{"order": "the ground state's order (spins opposed in all of the Fe–Zr1 pairs at 3.69 Å, none of the Zr1–Zr1 pairs at 4.18 Å and all of the Fe–Zr1 pairs at 5.87 Å)", "energy_meV_per_magnetic_atom": 0}, {"order": "spins opposed in all of the Fe–Zr1 pairs at 3.69 Å, all of the Zr1–Zr1 pairs at 4.18 Å and half of the Fe–Zr1 pairs at 5.87 Å (0.5 μB on Zr and 1.0 μB on Fe)", "energy_meV_per_magnetic_atom": 5.5}, {"order": "spins opposed in all of the Fe–Zr1 pairs at 3.69 Å, all of the Zr1–Zr1 pairs at 4.18 Å and all of the Fe–Zr1 pairs at 5.87 Å (0.5 μB on Zr and 1.0 μB on Fe)", "energy_meV_per_magnetic_atom": 6.8}]}, "structure": {"cell": {"a": 7.38, "b": 11.731, "c": 4.178}, "sites": [["Zr", "2a", 0, 0, 0], ["Zr", "4g", 0.1324, 0.3142, 0], ["Zr", "4h", 0.1846, 0.5653, 0.5], ["Fe", "2c", 0, 0.5, 0], ["Bi", "4h", 0.0724, 0.8222, 0.5]], "relaxed_in": "r²SCAN", "starting_structure": "a calculated one from the Alexandria database"}, "ground_state": {"method": "r²SCAN", "program": "dft", "energy_above_hull_meV_per_atom": 90}, "notes_on_the_results": {"notes": ["By their coarse meshes of k-points, the list's energies can be several meV off.", "The polarisation is averaged over about 0.1 eV, and is negative since it favours the minority spin.", "The largest moments, on Fe, are outweighed by an opposed spin that is spread over the other atoms and between them.", "No state is clearly lower than this one, of those found from 26 collinear starts. The list's distances and energies, per Fe, are from rougher runs with fewer k-points, on the structure relaxed from parallel spins. Some spins of a parallel start turned over by themselves, so there is no relaxed parallel state to compare with. The list leaves out further states, from +6.9 up."]}}